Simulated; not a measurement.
{"subject": "Segregation of Al in place of Ni to the (101) twin boundary of NiSi (MnP type)", "series": ["Guests in place of Ni at the (101) twin boundary of NiSi (MnP type), in which the guest changes", "Al in place of Ni at the grain boundaries of NiSi (MnP type), in which the boundary changes"], "method": "Plane-wave PAW r²SCAN, at a cutoff of 480 eV, with no spin–orbit coupling, zero-point energy or entropy. The periodic cell has 224 sites and one guest for every 1.01 nm² of the boundary, 10.1 Å from its images. Its size is fixed, and its second boundary, whose atoms are held, is 13.3 Å away. The learned potential PET-MAD proposed forms at the boundary from 46 starts. r²SCAN relaxed 9 of those forms, mostly the likeliest to be lowest. The perfect crystal, in a cell of 96 sites, was searched likewise. Throughout, the perfect crystal included, the guest replaces one Ni atom. It may prefer another sort of site, which isn't compared here. The boundary has more symmetry than the whole cell, so some of the forms that were relaxed may be near copies. Only the lowest of any that match is listed. A guest beside a vacancy wasn't tried, and a large one may lie lower there. Relaxations ran to 0.015 eV/Å, looser than the program's default, on 4 k-points with a Gaussian smearing of 0.25 eV. Each energy is a single point on 21 k-points, at a smearing of 0.15 eV, with a search for lower electronic states, extrapolated to no smearing. In those the program solves a few k-points and interpolates to the rest, which isn't its default, and the search's trials take a coarser mesh. The other cells' meshes are about as dense. The other methods are such single points on r²SCAN's lowest structures, scaled to their own volume of NiSi: PBEsol (360 eV, lengths × 0.9978) and RPBE (360 eV, lengths × 1.0162). Neighbours are an element's atoms up to 1.25 times as far as its nearest. A segregation energy is a form's energy less that of the guest's lowest form in the perfect crystal, so a negative one means that the boundary binds it. Whether the guest would dissolve or precipitate isn't tested.", "known_errors": "In our tests on 6 cases in conducting compounds, twice the area moved the lowest segregation energy by 0.03 eV on average (3% of the mean size, and at most 0.05 eV), and the change in the work of separation by 0.02 eV on average (2% of the mean size, and at most 0.03 eV). Harder searches on other potentials found a form over 0.05 eV lower, in the bulk or at the boundary, in 1 of 20 random cases, and on the faces in 1 of 20. The wider cells were of NiAl, RuAl and TiN, the searches were in those, ZrN and TaN, and neither had a silicide or an antisite.", "lab_check": "Too few measurements could be compared to pass or fail our segregation energies in conducting compounds. Against the only one, a loosely measured free energy in NiAl, r²SCAN bound the guest too strongly, by 438% of the measured size.", "clean_boundary": {"method": "r²SCAN", "crystal": "MnP type", "disorientation_deg": 85.01, "energy_J_m2": 0.573, "excess_volume_A": 0.15, "work_of_separation_J_m2": 3.5, "roomiest_hole_radius_A": 2.06, "roomiest_hole_radius_in_the_bulk_A": 1.93, "repeat_in_coincidence_cells": 2, "found_by": "A search of 978 trials on interatomic potentials, ranked by the learned PET-MAD, varied the grains' slide, the boundary's number of atoms and its repeat, at the crystal's composition. r²SCAN relaxed the lowest candidates, and this is the lowest of those that ended soundly, or the simplest that ties with it."}, "in_the_perfect_crystal": [{"form": "in place of Ni", "r²SCAN": {"site_without_the_guest": {"neighbours": "6 Si at a mean 2.34 Å and 4 Ni at a mean 2.67 Å", "Voronoi_volume_A3": 11.5}, "guest_to_neighbours_A": {"Si": [2.42, 2.5, 2.5, 2.51, 2.51, 2.54], "Ni": [2.54, 2.61, 2.61, 2.66]}, "guest_Voronoi_volume_A3": 12.9, "largest_move_of_the_host_A": 0.18, "guest_Bader_charge_e": 2.12}}], "at_the_boundary": [{"form": "off its site, on the plane, with one Ni site (the roomiest) left empty 1.7 Å away", "r²SCAN": {"site_without_the_guest": {"neighbours": "5 Si at a mean 2.34 Å and 5 Ni at a mean 2.67 Å", "Voronoi_volume_A3": 12.2}, "guest_off_that_site_A": 1.69, "guest_to_neighbours_A": {"Ni": [2.39, 2.43, 2.57, 2.84, 2.89], "Si": [2.52, 2.68, 2.72, 2.76, 2.76]}, "guest_Voronoi_volume_A3": 15.1, "largest_move_of_the_host_A": 1.5, "guest_Bader_charge_e": 1.92, "segregation_energy_eV": -1.74}}, {"form": "off its site, 0.6 Å from the plane, with one Ni site left empty 1.6 Å away", "r²SCAN": {"site_without_the_guest": {"neighbours": "6 Si at a mean 2.32 Å and 4 Ni at a mean 2.75 Å", "Voronoi_volume_A3": 11.7}, "guest_off_that_site_A": 1.59, "guest_to_neighbours_A": {"Ni": [2.39, 2.4, 2.44, 2.67, 2.94], "Si": [2.66, 2.69, 2.81, 3.02, 3.02, 3.07, 3.13]}, "guest_Voronoi_volume_A3": 14.9, "largest_move_of_the_host_A": 1.72, "guest_Bader_charge_e": 1.88, "segregation_energy_eV": -1.05}}, {"form": "off its site, on the plane, with one Ni site left empty 2.9 Å away", "r²SCAN": {"site_without_the_guest": {"neighbours": "6 Si at a mean 2.33 Å and 3 Ni at a mean 2.73 Å", "Voronoi_volume_A3": 11.8}, "guest_off_that_site_A": 2.93, "guest_to_neighbours_A": {"Ni": [2.29, 2.3, 2.41, 2.66, 2.75], "Si": [2.62, 2.66, 2.66, 2.67, 2.81, 3.1]}, "guest_Voronoi_volume_A3": 13.1, "largest_move_of_the_host_A": 1.5, "guest_Bader_charge_e": 1.99, "segregation_energy_eV": -0.96}}, {"form": "in place of Ni, 1.9 Å from the plane (the tightest site)", "r²SCAN": {"site_without_the_guest": {"neighbours": "6 Si at a mean 2.29 Å and 3 Ni at a mean 2.54 Å", "Voronoi_volume_A3": 10.8}, "guest_to_neighbours_A": {"Ni": [2.44, 2.44, 2.45], "Si": [2.46, 2.47, 2.47, 2.47, 2.53, 2.53]}, "guest_Voronoi_volume_A3": 12.5, "largest_move_of_the_host_A": 0.25, "guest_Bader_charge_e": 2.03, "segregation_energy_eV": -0.13}}], "lowest_form": {"segregation_energy_eV": {"r²SCAN": -1.74, "PBEsol": -1.71, "RPBE": -1.46}, "agreement": "The methods agree on the sign. In r²SCAN, PBEsol and RPBE the boundary binds the guest. They span 0.28 eV, or 16% of the largest."}, "cohesion": {"method": "The cell is parted at the weakest cut that was found for the clean boundary (others may be as weak) by 13 Å of vacuum, with a dipole correction, and relaxed. The change in the work of separation is the guest's energy on the faces less that in its lowest form at the boundary (Rice and Wang's measure), so a positive one strengthens it and a negative one embrittles it. This is ideal brittle parting, with no plasticity, and it matters only as far as the guest gathers there. r²SCAN relaxed 6 of the potential's forms on the faces.", "lab_check": "Too few measurements could be compared to pass or fail our changes to cohesion in conducting compounds. r²SCAN had the right sign for 0 of 2 guests that mechanical tests find to strengthen NiAl's boundaries, or for 2 of 2 with the guest left where the cut finds it. No other compound was checked.", "doubts": ["Some of these results are doubtful; see the notes after them."], "with_the_guest_in_its_lowest_form_on_or_just_under_either_face": {"form": "0.4 Å beneath the outermost plane of a face that ends in Ni and Si, though open to the vacuum, with one Ni site left empty 1.8 Å away", "r²SCAN": {"site_without_the_guest": {"neighbours": "7 Si at a mean 2.43 Å and 5 Ni at a mean 3.06 Å", "Voronoi_volume_A3": 13.4}, "guest_off_that_site_A": 1.75, "guest_to_neighbours_A": {"Ni": [2.61, 2.61, 2.64, 2.64], "Si": [2.63, 2.67, 2.95, 2.95]}, "largest_move_of_the_host_A": 0.7, "guest_Bader_charge_e": 1.52, "change_in_work_function_eV": -0.09, "segregation_energy_eV": -2.31}, "change_in_work_of_separation_eV_per_guest": {"r²SCAN": -0.57, "PBEsol": -0.64, "RPBE": -0.5}, "at_this_coverage": {"r²SCAN": {"J_m2": -0.09, "percent_of_the_clean_work": -2.6}}, "agreement": "The methods agree on the sign. In r²SCAN, PBEsol and RPBE it lowers the work of separation of the boundary. They span 0.14 eV, or 22% of the largest."}, "with_the_guest_left_where_that_cut_finds_it": {"form": "1.1 Å beyond the outermost plane of a face that ends in Ni and Si, with one Ni site left empty on the other face", "r²SCAN": {"site_without_the_guest": {"neighbours": "4 Si at a mean 2.27 Å and 4 Ni at a mean 2.64 Å"}, "guest_to_neighbours_A": {"Ni": [2.37, 2.37, 2.6], "Si": [2.45, 2.45, 2.9]}, "largest_move_of_the_host_A": 0.68, "guest_Bader_charge_e": 1.55, "change_in_work_function_eV": -0.17, "segregation_energy_eV": -2.14}, "change_in_work_of_separation_eV_per_guest": {"r²SCAN": -0.4, "PBEsol": -0.38, "RPBE": -0.32}, "at_this_coverage": {"r²SCAN": {"J_m2": -0.06, "percent_of_the_clean_work": -1.8}}, "agreement": "The methods agree on the sign. In r²SCAN, PBEsol and RPBE it lowers the work of this parting, which isn't the easiest. They span 0.08 eV, or 20% of the largest."}, "notes_on_the_results": {"doubts": ["A form that counts on the faces moves three or more of the host's atoms by over 0.6 Å in this narrow cell, so its energy may depend on the coverage. ", "So its faces are metastable, and the value of a guest that disturbs them is unsure by up to about 1.3 eV."]}}, "structure": {"about": "The lowest form at the boundary, relaxed in r²SCAN, in Å, from the guest outwards. The boundary is normal to z.", "cell": [[6.689, 7.559, 0.0], [-6.689, 7.559, 0.0], [0.0, 0.0, 26.658]], "atoms": "Al 0.00 0.00 0.00; Ni -2.35 -0.06 -0.42; Ni -0.39 -1.47 -1.90; Si 1.44 0.66 1.96; Ni 1.22 -1.58 1.61; Si -0.29 -2.66 0.09; Si -0.32 2.67 -0.41; Si -1.99 0.72 1.77; Si 1.34 0.01 -2.41; Ni -0.24 2.22 1.76; Ni -1.80 -1.59 1.60; Ni 1.37 2.23 -1.82; Si -1.99 0.08 -2.65; Ni -2.01 2.26 -1.84; Si 3.03 -1.88 0.18; Si 3.11 1.85 -0.41; Si -0.30 -1.87 3.27; Si 1.37 -3.00 -1.91; Si -0.30 1.94 -3.34; Ni 3.06 -1.46 -2.00; Si -0.30 1.20 3.83; Ni 1.59 3.74 0.25; Si -3.62 -1.95 0.19; Si -3.69 1.83 -0.35; Si -2.01 -3.09 -1.94; Ni 1.64 -3.83 0.26; Ni 3.02 2.24 1.80; Ni -0.27 -0.26 -4.17; Ni 1.39 -0.36 4.02; Ni -2.20 3.75 0.25; Ni -3.64 -1.49 -2.02; Ni -1.98 -0.34 3.97; Ni -2.21 -3.86 0.27; Ni 4.59 -0.10 -0.44; Ni -3.65 2.30 1.83; Si -0.32 -2.52 -3.94; Si 1.38 -3.76 2.52; Si 3.03 -1.84 3.14; Si 1.39 3.80 2.51; Si 3.07 1.94 -3.30; Si -1.96 3.78 2.50; Si -1.98 -3.78 2.50; Si 3.07 1.22 3.85; Si 4.72 0.71 1.73; Si -3.61 -1.84 3.13; Si 1.38 4.53 -1.98; Ni 2.97 -0.24 -4.19; Ni -5.13 -0.10 -0.44; Ni 4.78 -1.59 1.65; Si -1.97 4.54 -1.98; Ni -0.29 3.47 4.05; Si -3.71 1.97 -3.34; Si -3.64 1.23 3.81; Si 4.71 0.03 -2.70; Si -0.30 5.43 0.11; Ni -0.30 -5.23 1.73; Ni 1.38 3.45 -4.13; Ni -3.64 -0.25 -4.24; Si 3.03 -2.53 -3.98; Si -5.32 0.72 1.74; Ni -1.98 3.46 -4.14; Ni -0.30 -4.08 4.06; Ni 1.24 -5.34 -1.80; Ni -0.30 -1.84 5.49; Ni 1.38 1.87 5.42; Si 1.36 0.37 -5.77; Ni -0.30 1.96 -5.60; Ni -1.81 -5.38 -1.80; Si -5.31 0.04 -2.69; Ni 1.35 -4.08 -4.13; Si -3.64 -2.54 -4.01; Ni 1.36 -1.89 -5.55; Ni -1.97 1.87 5.39; Si -1.96 0.38 -5.75; Ni -1.97 -4.11 -4.14; Ni 3.05 3.50 4.06; Ni 4.73 -0.34 3.95; Ni -1.96 -1.89 -5.56; Si -0.27 -6.24 -0.27; Ni 1.32 5.96 1.64; Si -0.30 5.00 -3.98; Si 1.38 -0.34 6.28; Ni -0.29 6.12 -1.98; Ni 3.06 -4.05 4.06; Ni 3.05 -1.84 5.44; Si -0.29 5.68 3.21; Si -1.98 -0.33 6.24; Si -0.29 -5.64 -3.43; Ni -5.31 -0.34 3.95; Ni 3.03 1.95 -5.59; Si 1.38 -3.43 5.62; Ni -3.64 -1.84 5.43; Si -1.97 -3.42 5.61; Ni -3.65 1.96 -5.62; Si 1.38 4.13 5.61; Si -0.30 1.60 6.97; Si -1.97 4.14 5.60; Si -0.29 -6.33 3.76; Si 1.37 3.46 -6.40; Ni 4.73 1.87 5.38; Si 4.68 0.36 -5.75; Si -0.30 -2.17 -7.13; Ni 4.70 -1.90 -5.55; Si -1.98 3.46 -6.40; Ni 6.39 -0.28 -4.25; Si 1.36 -4.10 -6.40; Si 3.06 1.60 6.96; Si -0.30 0.93 -7.72; Si 4.73 -0.33 6.22; Ni -0.31 -0.61 7.81; Si -1.98 -4.10 -6.40; Si -5.32 0.36 -5.79; Ni -0.29 5.72 5.45; Ni 1.37 -5.69 5.38; Ni -0.32 -5.61 -5.65; Si -3.65 1.60 6.96; Si 3.03 -2.17 -7.12; Ni 1.37 -0.66 -7.91; Ni 1.37 5.66 -5.56; Si -0.29 -2.87 7.58; Ni -1.97 -0.66 -7.87; Si -5.31 -0.34 6.22; Si -3.65 -2.17 -7.13; Si 3.04 0.92 -7.72; Ni 3.07 -0.61 7.81; Ni 1.38 3.11 7.75; Ni -1.97 3.11 7.71; Ni -0.31 3.19 -7.96; Si -3.65 0.92 -7.73; Ni -3.64 -0.60 7.80; Si 3.05 -2.87 7.57; Si -3.64 -2.86 7.56; Si -0.29 4.69 7.56; Si -0.30 5.39 -7.13; Ni 1.38 -4.45 7.76; Ni -0.31 -4.38 -7.96; Ni 3.05 3.18 -7.96; Ni -1.97 -4.45 7.71; Si -0.29 -5.96 6.96; Ni 4.71 -0.67 -7.87; Ni -3.64 3.18 -7.96; Ni -0.29 1.61 9.23; Si 1.38 0.05 9.37; Ni 1.38 -2.24 9.12; Ni 1.37 1.54 -9.27; Ni -5.32 -0.67 -7.92; Ni -1.98 -2.20 9.12; Ni -1.97 1.58 -9.28; Si -1.98 0.05 9.43; Ni -0.30 -2.17 -9.39; Ni 3.05 1.61 9.23; Ni -3.65 1.61 9.23; Ni 3.03 -2.17 -9.39; Si -0.30 -6.65 -7.74; Si -1.97 -0.63 -10.10; Ni -3.65 -2.16 -9.39; Si 1.37 -3.73 -9.53; Si 1.37 -0.66 -10.22; Si 1.37 3.83 -9.53; Ni -0.30 6.95 7.79; Si -1.98 -3.73 -9.59; Ni 4.72 -2.21 9.12; Si -1.98 3.83 -9.59; Ni 4.71 1.58 -9.28; Si 4.73 0.05 9.43; Si -1.97 3.15 9.94; Si 1.37 3.11 10.06; Ni 1.37 5.32 9.11; Si -5.32 0.05 9.37; Ni -5.32 1.54 -9.28; Ni -0.30 5.39 -9.39; Si -0.30 1.27 -10.83; Si -0.30 -2.51 10.67; Ni -0.29 -5.95 9.23; Si -1.97 -4.41 9.94; Si 1.37 -4.44 10.06; Si 4.71 -0.63 -10.10; Si 3.04 1.27 -10.83; Si 3.05 -2.51 10.67; Si -0.30 0.57 11.43; Ni 1.37 -1.00 11.34; Si -3.65 1.27 -10.83; Si -5.32 -0.66 -10.22; Si -3.65 -2.51 10.67; Ni -1.97 -1.04 11.47; Ni -0.43 -0.90 -11.71; Si -0.29 5.05 10.67; Si 3.05 0.57 11.43; Ni -0.43 2.88 11.55; Ni 1.37 2.78 -11.50; Si -3.64 0.57 11.43; Si -0.30 -3.21 -11.59; Ni -1.97 2.74 -11.63; Ni 3.17 -0.90 -11.71; Ni -3.52 -0.90 -11.71; Ni 3.17 2.88 11.55; Si -0.30 4.35 -11.59; Si 3.05 -3.21 -11.59; Ni -3.52 2.88 11.55; Ni 4.72 -1.04 11.47; Ni -0.43 -4.68 11.55; Si -0.30 -6.29 -10.83; Ni 1.37 -4.78 -11.50; Si -3.64 -3.21 -11.59; Ni -5.32 -1.00 11.34; Ni -1.97 -4.82 -11.63; Ni -0.03 -2.43 12.90; Ni -0.03 1.35 -13.06; Si 1.37 -0.57 -13.11; Si -1.97 0.10 -13.20; Si -0.30 -6.99 11.43; Si 1.37 3.21 12.95; Ni 2.78 -2.43 12.90; Ni 2.78 1.35 -13.06; Ni -0.43 6.66 -11.71; Si -1.97 -3.68 13.04; Ni -3.91 -2.43 12.90; Ni -3.91 1.35 -13.06; Si 1.37 -4.35 12.95; Si -1.97 3.88 13.04; Ni -0.03 5.13 12.90; Si 4.72 0.10 -13.20; Si -5.32 -0.57 -13.11; Ni -0.03 -6.21 -13.06"}, "run_times": ["relaxations with the learned potential PET-MAD, which propose the guest's sites, 3 runs (96 to 224 atoms): 132 to 423 s each on 16 vCPUs (AMD EPYC).", "r²SCAN relaxation, 2 runs (96 atoms): 98 to 115 s each on 8 vCPUs (AMD EPYC).", "r²SCAN single point, with a search for lower electronic states, in the DFT code, 2 runs (96 atoms): 336 to 521 s each on 8 vCPUs (AMD EPYC).", "PBEsol stresses of the perfect crystal, for its lattice, in the DFT code (8 atoms): 54 s on 16 vCPUs (AMD EPYC).", "PBEsol single point, with a search for lower electronic states, in the DFT code, 2 runs (96 atoms): 165 to 228 s each on 8 vCPUs (AMD EPYC).", "RPBE stresses of the perfect crystal, for its lattice, in the DFT code (8 atoms): 49 s on 16 vCPUs (AMD EPYC).", "RPBE single point, with a search for lower electronic states, in the DFT code, 2 runs (96 atoms): 156 to 165 s each on 8 vCPUs (AMD EPYC).", "r²SCAN relaxation (224 atoms): 14 s on one H200.", "r²SCAN relaxation, 25 runs (224 atoms): 142 to 2,901 s each on 16 vCPUs (AMD EPYC, AMD EPYC 9755, Intel Xeon).", "r²SCAN single point, with a search for lower electronic states, in the DFT code, 2 runs (224 atoms): 51 to 81 s each on one H200.", "r²SCAN single point, with a search for lower electronic states, in the DFT code, 7 runs (224 atoms): 567 to 1,689 s each on 32 vCPUs (AMD EPYC, AMD EPYC 9755, Intel Xeon).", "PBEsol single point, with a search for lower electronic states, in the DFT code (224 atoms): 638 s on 16 vCPUs (Intel Xeon).", "PBEsol single point, with a search for lower electronic states, in the DFT code, 4 runs (224 atoms): 30 to 44 s each on one H100.", "RPBE single point, with a search for lower electronic states, in the DFT code (224 atoms): 538 s on 16 vCPUs (Intel Xeon).", "RPBE single point, with a search for lower electronic states, in the DFT code, 2 runs (224 atoms): 33 to 40 s each on one H200.", "r²SCAN relaxation, 4 runs (224 atoms): 20 to 33 s each on one H100.", "r²SCAN single point, with a search for lower electronic states, in the DFT code (224 atoms): 87 s on one H100.", "PBEsol single point, with a search for lower electronic states, in the DFT code, in which at least one calculation stopped for want of memory: 204 s on 16 vCPUs (Intel Xeon).", "RPBE single point, with a search for lower electronic states, in the DFT code, in which at least one calculation stopped for want of memory: 246 s on 16 vCPUs (Intel Xeon).", "RPBE single point, with a search for lower electronic states, in the DFT code, 2 runs (224 atoms): 42 to 45 s each on one H100."]}